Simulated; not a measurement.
{"formula": "Ho2In", "space_group": "P6_3/mmc", "property": "surface energy and work function", "of": {"face": "(0 0 0 1)", "terminations": ["Ho, with HoIn at 1.67 Å beneath it as cut", "HoIn, with Ho at 1.67 Å beneath it as cut"]}, "method": {"name": "r²SCAN on a slab", "program": "our DFT code", "known_error": "In our r²SCAN tests on four faces of Fe and Ni, work functions were 0.25 to 1.0 eV too low, and Fe's mean surface energy matched measurement; other magnets' are untested."}, "notes": ["The slab was started in the crystal's magnetic order, and no other was tried at the face.", "The surface stress is rough: in our test on one face of a metal, it went from 0.8 to 1.9 N/m with the mesh and the thickness.", "The cut breaks 20.3 Ho–In (3.34 to 3.50 Å) and 16.2 Ho–Ho (3.34 to 3.50 Å) bonds per nm², for the two new faces together.", "The slab's two sides differ, so its energy and stress are their means, and any pair of numbers is in the order of the terminations.", "The slab is bare and stoichiometric. A learned potential (PET-OMat) chose its cut and starting positions, from which r²SCAN relaxed it, with its middle held. A reconstruction may have been missed, and no other thickness was tried.", "The remaining notes are on the crystal's structure and ground state.", "Ho is calculated as trivalent, with its 4f electrons held in the core, so their moment and levels are left out. Its PAW file is pslibrary's, regenerated with an added f projector that was set by agreement with VASP."], "caution": "The crystal's structure or ground state is in some doubt; see the notes after the results.", "values": {"mean_surface_energy_J_per_m2": 1.18, "work_function_eV": [2.59, 3.59], "mean_tensile_surface_stress_averaged_over_directions_N_per_m": 1.1, "outer_atoms_move_out_from_slab_middle_A": [{"Ho": -0.09}, {"Ho": -0.03, "In": -0.17}]}, "structure": {"cell": {"a": 5.334, "c": 6.675}, "sites": [["Ho", "2a", 0, 0, 0], ["Ho", "2c", "1/3", "2/3", 0.25], ["In", "2d", "1/3", "2/3", 0.75]], "relaxed_in": "r²SCAN", "starting_structure": "a measured one from the Crystallography Open Database", "slab": {"atoms": 12, "thickness_A": 13.3, "surface_cell": {"a": 5.33, "b": 5.33, "gamma": 120.0}}}, "ground_state": {"method": "r²SCAN", "program": "our DFT code", "energy_above_hull_meV_per_atom": 0, "magnetic_order_without_4f_moments": "ferromagnetic", "kind_of_order_is_decided_in_this_method": false}, "notes_on_the_results": {"notes": ["Another cut of this face gives 1.23 J/m².", "The remaining notes are on the crystal's structure and ground state.", "The magnetic order is undecided, since the lowest states are too close to rank with confidence. DFT often gives a metal weak moments, outside its 4f shells, that the real one lacks, so this one's may not be real. In the real crystal, ordered 4f spins can induce such weak moments, and set their order."]}, "run_times": {"this_property": ["The learned potential PET-OMat, first guess at the structure, which DFT may not use (6 atoms): 7 s on 4 vCPUs (AMD EPYC).", "The learned potential PET-OMat, screening and relaxations of candidate slabs, 3 runs (at most 96 atoms): from 28 s (1 face) to 3.0 min (13 faces) on 16 vCPUs (AMD EPYC), summing to 4.0 min.", "Our DFT code, r²SCAN relaxation in a fixed cell, 6 runs (spin-polarised, cell with vacuum): from 24 s (12 atoms, 49 k-points, 4 steps) to 5.4 min (36 atoms, 24 k-points, 6 steps) on 16 vCPUs (AMD EPYC), summing to 12 min.", "Our DFT code, r²SCAN single point, 9 runs (spin-polarised): from 30 s (6 atoms, 1,350 k-points) to 5.1 min (36 atoms, 54 k-points, cell with vacuum) on 16 vCPUs (AMD EPYC), summing to 16 min.", "Our DFT code, r²SCAN single point (6 atoms, 1,210 k-points, spin-polarised): 48 s on 4 vCPUs (AMD EPYC).", "Together these used 8.6 vCPU-hours.", "These runs were for 5 cuts of its faces together."]}}